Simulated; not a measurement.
{"formula": "Ba3ZnGa4", "space_group": "Pmmn", "property": "orbital make-up of the electronic states", "method": {"name": "r²SCAN, with Löwdin's projections of the states", "program": "our DFT code", "known_error": "In our tests on 61 crystals, our DFT code and VASP agreed within 0.05 eV on a centre and 1 point on a share nine times in ten, but another choice of orbitals often changes a share by 10 to 60% of itself, and typically moves a centre by 0.1 eV, or by 0.3 for an early metal's d and 0.7 for a metal's p."}, "notes": ["Our DFT code projects the states on free atoms' orbitals, made orthogonal by Löwdin's method, and our own script averages over energy, so counts and shares are approximate.", "A shell's centre is the mean energy of the middle 80% of its filled states, over all its element's atoms, and its marks are the means around their 10% and 90% points. Its count includes its share of the bonds, so a formally empty shell has one too.", "In our tests against measurement (in arXiv:1505.05245 and arXiv:2007.11150), r²SCAN put the d states of Zn and Cd 1.6 to 3.2 eV too high.", "Energies are from the Fermi level, and states are counted down to −17 eV. A shell may have gaps between its marks, so its centre is a mean and needn't be a level. Weight in a distant band can pull a mark far out, and the centre too.", "Densities of states are of both spins, and are converged to about 5%, except beside narrow peaks and in dips. Those at the Fermi level are averaged over about 0.1 eV, so beside a steep edge they take in its tail.", "The rest of the states lies in shells that aren't named, such as most elements' outer s, or in no orbital, as between the atoms. Most metals' empty p shells aren't projected on, so their neighbours' counts and shares take in part of that weight.", "The empty d shell of Ba is projected on for the shares, and not for the counts.", "The d shell of Ba is wide enough to take in part of the neighbours' states, so its weight at the Fermi level can be too high.", "These states are calculated without spin–orbit coupling, which would split Ba 5p."], "values": {"filled_shells": {"Ba 5p": {"electrons_per_atom": 6.0, "centre_eV": -14.2, "lower_mark_eV": -14.6, "upper_mark_eV": -13.9}, "Zn 3d": {"electrons_per_atom": 10.0, "centre_eV": -7.47, "lower_mark_eV": -7.5, "upper_mark_eV": -7.3}, "Ga 4s": {"electrons_per_atom": 1.4, "centre_eV": -5.58, "lower_mark_eV": -9.0, "upper_mark_eV": -2.0}, "Ga 4p": {"electrons_per_atom": 2.8, "centre_eV": -2.02, "lower_mark_eV": -7.3, "upper_mark_eV": -0.5}}, "states_at_the_fermi_level_per_eV_per_atom": 0.37, "mean_states_per_eV_per_atom_in_ranges_from_the_fermi_level": {"−1.5 to 0 eV": 0.67, "−0.3 to 0 eV": 0.27, "0 to 0.3 eV": 0.43, "0 to 1.5 eV": 0.48}, "shares_at_the_fermi_level_percent": {"Ba 5d": 45, "Ga 4p": 42, "Ga 4s": 4, "the rest": 9}, "states_at_the_fermi_level_per_eV_per_atom_of_its_element": {"Ba 5d": 0.44, "Zn 3d": 0.005, "Ga 4s": 0.027, "Ga 4p": 0.31}}, "structure": {"origin_choice": 2, "cell": {"a": 6.476, "b": 12.196, "c": 6.065}, "sites": [["Ba", "2a", 0.25, 0.25, 0.0637], ["Ba", "4e", 0.25, 0.0077, 0.6758], ["Zn", "2b", 0.25, 0.75, 0.8159], ["Ga", "4e", 0.25, 0.6342, 0.1746], ["Ga", "4f", 0.5324, 0.25, 0.5438]], "relaxed_in": "r²SCAN", "starting_structure": "a calculated one from the Alexandria database"}, "ground_state": {"method": "r²SCAN", "program": "our DFT code", "energy_above_hull_meV_per_atom": 36, "magnetic_order": "none"}, "notes_on_the_results": {"notes": ["Within 1.5 eV of the Fermi level the density of states, per eV and atom and averaged over about 0.1 eV, is highest (1.04) at −0.90 eV. It stays above half of that from −1.68 to −0.43 eV, which reaches beyond those 1.5 eV. Within 1.5 eV of the Fermi level it is lowest (0.25) at −0.10 eV."]}, "run_times": {"this_property": ["Our DFT code, r²SCAN single point with density of states, 2 runs (16 atoms, 108 k-points, 660-point k-mesh for the density of states): 64 to 70 s each on 16 vCPUs (AMD EPYC).", "Of these, the runs added for the analysis of the shells (methods run: r²SCAN) used 17 vCPU-minutes.", "Of these, the runs added for the analysis of the Fermi level (methods run: r²SCAN) used 19 vCPU-minutes.", "A calculation may also rest on runs that weren't added for it."]}}